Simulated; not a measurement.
{"formula": "AuAsO3", "space_group": "C2/m", "property": "quasiparticle band gap", "method": {"name": "G₀W₀ from HSE06 with the DFT code's correction for the incomplete basis, without phonons or spin–orbit coupling", "program": "The DFT code, with the basis correction from", "known_error": "In our one test on a compound of Au, G₀W₀ from HSE06 with the basis correction and the self-energy's diagonal alone lay 0.25 eV below one measured optical gap (9%), which an exciton can lower. Spin–orbit coupling was left out of that test."}, "notes": ["Spin–orbit coupling on Au can narrow the gap by tenths of an eV or more where its p or d states form a band edge, above all a degenerate one.", "Excitons absorb light below this gap: by some tens of meV in a covalent semiconductor, by up to several tenths of an eV in an oxide, and by 1 to 4 eV where molecular ions or separate groups, such as NO₂⁻ or VO₄³⁻, hold them."], "caution": "The crystal's structure or ground state is in some doubt; see the notes after the results.", "structure": {"cell": {"a": 4.976, "b": 8.406, "c": 6.325, "beta": 104.47}, "sites": [["Au", "4g", 0, 0.1719, 0], ["As", "4h", 0, 0.3397, 0.5], ["O", "4i", 0.4386, 0, 0.6721], ["O", "8j", 0.1333, 0.1871, 0.3377]], "relaxed_in": "r²SCAN", "starting_structure": "a calculated one from the Open Quantum Materials Database"}, "values": {"band_gap_eV": 1.26, "gap_type": "direct", "valence_top_at": "Γ", "conduction_bottom_at": "Γ", "least_direct_gap_eV": 1.26, "numerical_error_eV": 0.26, "quasiparticle_weight_at_valence_top": 0.76, "quasiparticle_weight_at_conduction_bottom": 0.78, "gap_between_the_same_states_in_HSE06_eV": 0.34, "gap_between_the_same_states_with_bare_exchange_eV": 6.7, "band_gap_with_spin_orbit_eV": null}, "ground_state": {"method": "r²SCAN", "program": "dft", "energy_above_hull_meV_per_atom": 57, "band_gap_eV": 0.0, "band_gap_with_spin_orbit_eV": 0.0, "magnetic_order": "none"}, "notes_on_the_results": {"notes": ["On 100 k-points, with the screening and the empty bands cut off at 100 eV, G₀W₀'s gap is an unconverged 0.87 eV between the final edge states. Extrapolating the mesh, from 45 and 100 points, changes that by +0.07 eV. The DFT code's own correction for the incomplete basis, taken from two further runs on that finer mesh, one without it and one with it and with the program's own choice of bands and screening cutoff, changes it by +0.32 eV. The numerical error is about ±0.26 eV, mostly from the basis. The basis's share of that error isn't measured for this crystal, but is taken as 40% of the correction, and at least 0.25 eV.", "The compact d levels of Au converge very slowly with the basis in GW, so where they form a band edge, the gap rests on the DFT code's correction for that basis, and may be off by a few tenths of an eV. Its accuracy isn't established for Au, where the error may be larger.", "The gap with spin–orbit coupling isn't given. The coupling's effect is taken from r²SCAN's band edges, and without a hybrid the crystal has hardly any gap.", "As is usual, this G₀W₀ takes only the self-energy's diagonal, and linearises the quasiparticle equation. The weights Z are from the runs without the basis correction.", "The DFT code gives the quasiparticle levels and their correction for the basis, and our own scripts extrapolate them in k-points and interpolate them onto a denser mesh of k-points.", "The remaining notes are on the crystal's structure and ground state.", "The ground state's bands, in r²SCAN, touch or overlap only slightly, and that functional can close a real gap."]}, "run_times": {"this_property": ["G₀W₀@HSE06 quasiparticle energies with their ground state (10 atoms, 45 k-points, 343 bands, 100 eV screening cutoff): 12 s on 16 vCPUs (AMD EPYC).", "G₀W₀@HSE06 quasiparticle energies with their ground state (10 atoms, 100 k-points, 343 bands, 100 eV screening cutoff): 32 s on 60 vCPUs (Intel Xeon).", "r²SCAN single point with band energies (10 atoms, 360 k-points, bands at 48 k-points): 13 s on 16 vCPUs (Intel Xeon).", "G₀W₀@HSE06 quasiparticle energies without the basis correction, with their ground state (10 atoms, 100 k-points, 343 bands, 100 eV screening cutoff): 2.4 min on 4 vCPUs (Intel Xeon).", "G₀W₀@HSE06 quasiparticle energies with the basis correction, with their ground state (10 atoms, 100 k-points, 237 bands, 100 eV screening cutoff): 2.5 min on 4 vCPUs (Intel Xeon).", "Together these used 58 vCPU-minutes."]}}